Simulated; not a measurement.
{"formula": "La2RuZnC", "space_group": "P4/mmm", "property": "optical response and colour of a metal", "method": {"name": "r²SCAN", "program": "dft", "known_error": "In our tests on 21 metals, its reflectance near 633 nm missed the measured one by 4 percentage points in the median, but by 19 to 28 in copper, TiN and AuAl₂, and in an earlier test by 38 in VN."}, "notes": ["The spectrum is that of independent particles, without local fields or spin–orbit coupling. The free electrons' damping isn't calculated, but taken as 0.1 eV. The transitions between bands are smeared by 0.1 eV, and their lifetimes, which would smooth peaks and dips, are left out.", "A reflectance is a flat surface's at normal incidence, and the colour is that of its mirror reflection in daylight. They and ε are means over polarisations. The film is free-standing and has that mean ε, and the sunlight is AM1.5G. The sphere is far smaller than the wavelength, and a value for a range is a mean over photon energy.", "r²SCAN misplaces the f levels of La, so the transitions from or to them are unreliable.", "The lowest plasmon is taken as the first energy at which ε₁ rises through zero with an ε₂ under 2, or under 5 if that zero is sharp. The strongest peak of energy loss can lie far higher."], "values": {"unscreened_plasma_energy_of_free_electrons_eV": 3.86, "least_unscreened_plasma_energy_over_polarisations_eV": 3.76, "polarisation_of_plasmon_and_onset": "along c", "lowest_plasmon_eV": 7.89, "interband_onset_eV": null, "reflectance_percent": {"450 nm": 49, "550 nm": 57, "633 nm": 58, "650 nm": 59}, "permittivity_at_633_nm": {"ε1": -5.3, "ε2": 17}, "interband_ε2": {"0.5 eV": 33, "0.75 eV": 37, "1 eV": 28, "1.25 eV": 26, "1.5 eV": 33, "2 eV": 16, "3 eV": 8.8, "5 eV": 6.3}, "plasmonic_quality_−ε1/ε2_at_633_nm": 0.32, "colour_CIELAB": {"L*": 80, "a*": -1, "b*": 7, "C*": 7}, "sunlight_absorbed_by_an_opaque_piece_percent": 43, "daylight_through_a_10_nm_film_percent": 30, "width_of_hyperbolic_range_eV": 0.0, "absorption_of_a_small_sphere_in_water_um2_per_um3": {"400 to 700 nm": 22, "700 to 1350 nm": 4.7}, "mean_interband_ε2_from_800_to_2500_nm": 32}, "structure": {"cell": {"a": 5.336, "c": 3.895}, "sites": [["La", "2e", 0, 0.5, 0.5], ["Ru", "1a", 0, 0, 0], ["Zn", "1c", 0.5, 0.5, 0], ["C", "1b", 0, 0, 0.5]], "relaxed_in": "r²SCAN", "starting_structure": "a calculated one from the Alexandria database"}, "ground_state": {"method": "r²SCAN", "program": "dft", "energy_above_hull_meV_per_atom": 65, "magnetic_order": "none"}, "notes_on_the_results": {"notes": ["The free electrons' plasma energy is 3.86 eV (3.8 across c and 4.1 along c). The plasmon is given for light polarised along c, since no other principal axis has a lower one. That polarisation's ε₁ first rises through zero at 0.44 eV, but with an ε₂ of 66 that is too damped to count as a plasmon. The lowest zero that is sharp, or has little loss, is the plasmon at 7.89 eV. By axis, the lowest plasmons are: none under 8 eV (a zero at 0.81 eV is too damped) across c and 7.89 eV (a zero at 0.44 eV is too damped) along c.", "Up to 8 eV, the mean ε₂ of the transitions between bands has local peaks of 45 at 0.6 eV and 34 at 1.5 eV. For light polarised along c, the ε₂ of the transitions between bands is already over 1 at 0.3 eV, the lowest energy that is looked at, so no onset is given. A clear window, in which it stays under 1 just above the plasmon, is looked for only where the plasmon lies under 5 eV.", "At 633 nm, by axis, ε is −1.0 + 16i across c and −14 + 17i along c. Depending on the polarisation, it reflects 52% across c and 70% along c, a contrast of 18 points.", "The absorption of a small sphere of it in water has no strong, clear peak between 0.5 and 5 eV, but rises to 65 μm² per μm³ by 5 eV. The sphere's plasmon needs ε₁ near −3.5 and a small ε₂.", "From 0.81 eV to 1.54 eV, ε₁ is negative for one polarisation and positive for another, and that is the widest of several such stretches. But to count as hyperbolic it has to be larger in size than ε₂ in both, and no such range is 0.05 eV wide. Within that stretch it comes nearest at 1.16 eV, where ε is 10 + 21i across c and −12 + 40i along c."]}, "run_times": {"this_property": ["r²SCAN single point with independent-particle optics (5 atoms, 504 k-points, 252-point k-mesh for the optics, 90 bands, k·p interpolation between the k-points): 55 s on 4 vCPUs (AMD EPYC)."]}}